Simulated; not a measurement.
{"formula": "CoTh2Br2", "space_group": "C2/m", "property": "plasma frequency and Fermi velocity", "method": {"name": "r²SCAN+rVV10", "program": "The DFT code and BoltzTraP2 26.3.1", "known_error": "In our tests on 28 metals, its plasma frequencies missed the measured ones by 13% in the median and were mostly too high, most of all in the magnets Fe and FeSn, at 1.7 and 2.6 times the measured."}, "notes": ["BoltzTraP2 interpolated the bands from 1057 irreducible k-points. The sums over the Fermi surface are at 300 K, without spin–orbit coupling. The plasma frequency is Drude's, unscreened. All electrons are taken to have one mean free path λ, which isn't calculated. Correlations that make electrons heavier are left out."], "caution": "The crystal's structure or ground state is in some doubt; see the notes after the results.", "structure": {"cell": {"a": 7.245, "b": 3.844, "c": 11.332, "beta": 115.4}, "sites": [["Co", "2a", 0, 0, 0], ["Th", "4i", 0.2523, 0, 0.8549], ["Br", "4i", 0.5589, 0, 0.3498]], "relaxed_in": "r²SCAN+rVV10", "starting_structure": "a calculated one from the Alexandria database"}, "values": {"plasma_frequency_eV": 2.36, "rms_fermi_velocity_1e5_m_per_s": 3.53, "resistivity_times_mean_free_path_1e-16_ohm_m2": 32.8, "lowest_plasma_frequency_eV": 0.22, "highest_plasma_frequency_eV": 2.93, "resistivity_times_mean_free_path_along_best_axis_1e-16_ohm_m2": 20.5, "resistivity_times_mean_free_path_along_worst_axis_1e-16_ohm_m2": null}, "ground_state": {"method": "r²SCAN+rVV10", "program": "dft", "energy_above_hull_meV_per_atom": 0, "magnetic_order": "none"}, "notes_on_the_results": {"notes": ["The plasma frequency is 2.93 eV along b, 2.85 along a and 0.22 normal to the ab plane, with a root mean square of 2.36. On their own k-mesh, these sums have 0.49 states per eV and atom at the Fermi level.", "The resistivity times λ is 20.5 × 10⁻¹⁶ Ω m² along a, 23.6 along b and 2700 normal to the ab plane, with a harmonic mean of 32.8. A product of over 999 isn't given as a value, since it is only rough, and the k-mesh's noise can make it far too low.", "The remaining notes are on the crystal's structure and ground state.", "The crystal's relaxation moved far from the starting structure."]}, "run_times": {"this_property": ["r²SCAN+rVV10 single point with band energies, 5 runs (5 atoms, 300 k-points): from 10 s (bands at 164 k-points) to 51 s (bands at 1,057 k-points) on 16 vCPUs, summing to 1.7 min.", "BoltzTraP2, band interpolation and Boltzmann transport, 3 runs (5 atoms, 3 bands): from 3 s (164 irreducible k-points) to 6 s (1,057 irreducible k-points) on 4 vCPUs (AMD EPYC), summing to 12 s.", "Together these used 28 vCPU-minutes."]}}